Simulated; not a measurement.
{"formula": "YPd6As4", "space_group": "P-6m2", "property": "plasma frequency and Fermi velocity", "method": {"name": "r²SCAN", "program": "The DFT code and BoltzTraP2 26.3.1", "known_error": "In our tests on 28 metals, its plasma frequencies missed the measured ones by 13% in the median and were mostly too high, most of all in the magnets Fe and FeSn, at 1.7 and 2.6 times the measured."}, "notes": ["BoltzTraP2 interpolated the bands from 108 irreducible k-points. The sums over the Fermi surface are at 300 K, without spin–orbit coupling. The plasma frequency is Drude's, unscreened. All electrons are taken to have one mean free path λ, which isn't calculated. Correlations that make electrons heavier are left out."], "values": {"plasma_frequency_eV": 3.1, "rms_fermi_velocity_1e5_m_per_s": 4.05, "resistivity_times_mean_free_path_1e-16_ohm_m2": 23.2, "lowest_plasma_frequency_eV": 2.49, "highest_plasma_frequency_eV": 4.06, "resistivity_times_mean_free_path_along_best_axis_1e-16_ohm_m2": 14.6, "resistivity_times_mean_free_path_along_worst_axis_1e-16_ohm_m2": 33.1}, "structure": {"cell": {"a": 7.381, "c": 3.947}, "sites": [["Y", "1a", 0, 0, 0], ["Pd", "3j", 0.5361, 0.4639, 0], ["Pd", "3k", 0.1961, 0.8039, 0.5], ["As", "1c", "1/3", "2/3", 0], ["As", "3k", 0.8144, 0.1856, 0.5]], "relaxed_in": "r²SCAN", "starting_structure": "a calculated one from the Alexandria database"}, "ground_state": {"method": "r²SCAN", "program": "dft", "energy_above_hull_meV_per_atom": 42, "magnetic_order": "none"}, "notes_on_the_results": {"notes": ["The plasma frequency is 2.49 eV in the ab plane and 4.06 along c, with a root mean square of 3.10. On their own k-mesh, these sums have 0.38 states per eV and atom at the Fermi level.", "The resistivity times λ is 33.1 × 10⁻¹⁶ Ω m² in the ab plane and 14.6 along c, with a harmonic mean of 23.2."]}, "run_times": {"this_property": ["r²SCAN single point with band energies (11 atoms, 270 k-points, bands at 56 k-points): 17 s on 4 vCPUs (AMD EPYC).", "r²SCAN single point with band energies, 2 runs (11 atoms, 270 k-points): 22 s (bands at 108 k-points) and 33 s (bands at 320 k-points) on 16 vCPUs.", "BoltzTraP2, band interpolation and Boltzmann transport, 2 runs (11 atoms): 4 s (6 bands, 56 irreducible k-points) and 4 s (7 bands, 108 irreducible k-points) on 4 vCPUs (AMD EPYC).", "Together these used 16 vCPU-minutes."]}}